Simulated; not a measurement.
{"formula": "Ta2Te3", "space_group": "P2_1/m", "property": "band gap", "method": {"name": "HSE06, without phonons or spin–orbit coupling, but for the values that name the coupling", "program": "dft", "known_error": "In our tests HSE06 closed several narrow gaps, of up to 0.3 eV, and an optical one of 0.75 eV. A zero can also be false where the real crystal has a lower symmetry."}, "notes": ["The calculation keeps the crystal's symmetry, so it could miss a gap that needs orbitals or charges to order, or atoms to pair."], "caution": "The crystal's structure or ground state is in some doubt; see the notes after the results.", "values": {"band_gap_eV": 0.0, "band_gap_with_spin_orbit_eV": 0.0}, "structure": {"cell": {"a": 7.658, "b": 3.578, "c": 10.268, "beta": 111.04}, "sites": [["Ta", "2e", -0.0002, 0.25, 0.3777], ["Ta", "2e", 0.8699, 0.25, 0.0243], ["Te", "2e", 0.2401, 0.25, 0.199], ["Te", "2e", 0.2658, 0.25, 0.8212], ["Te", "2e", 0.7199, 0.25, 0.4851]], "relaxed_in": "r²SCAN+rVV10", "starting_structure": "a calculated one from the Alexandria database"}, "ground_state": {"method": "r²SCAN+rVV10", "program": "dft", "energy_above_hull_meV_per_atom": 60, "band_gap_eV": 0.0, "band_gap_with_spin_orbit_eV": 0.0, "magnetic_order": "none"}, "notes_on_the_results": {"notes": ["When HSE06 is made self-consistent with spin–orbit coupling, there is still no gap.", "The remaining notes are on the crystal's structure and ground state.", "The crystal lies 60 meV per atom above another structure of this formula, a measured one (COD 1539830) in space group C2/m."]}, "run_times": {"this_property": ["HSE06 single point with band energies (10 atoms, 70 k-points, bands at 10 k-points): 40 s on 16 vCPUs (AMD EPYC).", "HSE06 single point (10 atoms, 70 k-points): 31 s on 16 vCPUs (AMD EPYC).", "r²SCAN+SOC single point with band energies (10 atoms, 120 k-points, with a search for the band edges over many further k-points): 24 s on 16 vCPUs (AMD EPYC).", "HSE06+SOC single point with band energies (10 atoms, 70 k-points, bands at 3 k-points): 3.9 min on 32 vCPUs (AMD EPYC).", "r²SCAN single point (10 atoms, 48 k-points): 14 s on 4 vCPUs (AMD EPYC).", "r²SCAN single point (10 atoms, 336 k-points): 10 s on 16 vCPUs (AMD EPYC).", "r²SCAN single point with band energies (10 atoms, 168 k-points, bands at 270 k-points): 15 s on 16 vCPUs (AMD EPYC).", "Together these used 2.6 vCPU-hours."]}}